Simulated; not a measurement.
{"formula": "Ba13Sn8Si6As22", "space_group": "I-42m", "property": "point defect", "of": {"defect": "Sn on Ba's site", "site": ["Ba", "16j", 0.1255, 0.367, 0.5844]}, "method": {"name": "r²SCAN+rVV10 supercell at one k-point, searched from several starting structures in PBEsol, corrected for its size, and set against HSE06's band edges", "program": "VASP 6.6.1, with our DFT code for the band edges and the permittivity, and pydefect 0.10.1 for the correction"}, "notes": ["Only the nearest neighbours are listed, so longer bonds may be left out."], "caution": "Some of these results are doubtful; see the notes after them.", "structure": {"cell": {"a": 14.488, "c": 13.624}, "sites": [["Ba", "2a", 0, 0, 0], ["Ba", "8i", 0.1675, 0.1675, 0.326], ["Ba", "16j", 0.1255, 0.367, 0.5844], ["Sn", "16j", 0.0497, 0.2279, 0.8334], ["Si", "4d", 0, 0.5, 0.25], ["Si", "8i", 0.0846, 0.0846, 0.5994], ["As", "4e", 0, 0, 0.2844], ["As", "8g", 0.1868, 0, 0.5], ["As", "8i", 0.1695, 0.1695, 0.9738], ["As", "8i", 0.1791, 0.1791, 0.6981], ["As", "16j", 0.0922, 0.3982, 0.3444]], "relaxed_in": "r²SCAN+rVV10", "starting_structure": "a measured one from the Crystallography Open Database"}, "values": {"host_band_gap_eV": 1.18, "stable_charges": [0], "further_charges_may_be_stable": true, "transition_levels": [], "formation_energy_with_fermi_level_at_valence_band_top_eV": {"0": 0.62}, "formation_energy_with_fermi_level_in_mid_gap_eV": 0.62, "growth_for_these_energies": {"favours_the_defect": "most", "chemical_potentials_from_elements_at_0_K_eV": {"Sn": -0.03, "Ba": -2.88}, "in_equilibrium_with": ["solid BaSiAs₂ from Alexandria", "solid BaSn₂As₂ (structure by analogy)"]}, "opposite_growth": {"chemical_potentials_from_elements_at_0_K_eV": {"Sn": -0.15, "Ba": -2.41}, "in_equilibrium_with": ["solid BaSiAs₂ from Alexandria", "solid Ba₃Sn₂As₄ from the Materials Project", "solid Ba₃Si₂As₄ from the Materials Project"], "adds_to_formation_energy_eV": 0.6}}, "ground_state": {"method": "r²SCAN+rVV10", "program": "our DFT code", "energy_above_hull_meV_per_atom": 0, "magnetic_order": "none"}, "notes_on_the_results": {"notes": ["Charges from +2 to 0 were calculated, in a supercell of 49 atoms whose images lie 12.3 Å apart. There, at one mean-value k-point, away from Γ, VASP relaxed twelve defect structures with PBEsol, and then, with r²SCAN+rVV10, the best at each charge that the defect held. A relaxation stops, often at its first step in the second functional, once it is predicted to gain under 4 meV more in the first or 8 meV in the second, and that gain is counted. One that runs out of steps may have up to 50 meV left. The size correction (after Kumagai and Oba) uses a static permittivity taken as 20 to 23 by axis. In our DFT code's perturbation theory with r²SCAN a polar vibration is too near zero in frequency to fix the permittivity, and that vibration is taken as real and very soft. Of three sites it is on the one that is lowest at a charge of +2, by 0.20 and 0.22 eV in PBEsol. Its other charges were started only there, and on another site its levels may differ.", "Aligned by the mean electrostatic potential, HSE06's valence-band top lies 0.15 eV below r²SCAN+rVV10's, and its conduction-band bottom 0.12 eV above r²SCAN+rVV10's, whose gap is 0.90 eV with the supercell's settings. These values leave out spin–orbit coupling, which narrows the ground state's gap by 0.02 eV. Unless it is said below, a deep level stays put while those edges move, so its depth changes by that edge's shift.", "The defect is neutral at every Fermi level, with no level in the gap.", "At a charge of 0, it has 4 As at 2.85 to 3.04 Å, where Ba had 7 As at 3.23 to 3.61 Å, 1 Si at 3.48 Å and 1 Sn at 3.57 Å (of which 1 Sn is now 3.87 Å away, 1 Si is now 4.08 Å away and 3 As are now 3.53 to 4.39 Å away), and lies 0.7 Å off the site.", "No run was made at a negative charge, since the search stops where PBEsol shows no level of the defect's own for more electrons, so such a state isn't ruled out.", "The remaining notes are on the crystal's structure and ground state.", "At its size, the gap in r²SCAN+rVV10 is typically 20 to 40% too narrow, by our tests, and can be under half the real one."], "on_the_method": {"known_error": "This sort of defect wasn't checked systematically, but donors' levels deeper than 0.1 eV were 0.4 eV from measured ones on average, and anion vacancies' 0.6 eV; formation energies were 0.5 eV off for Schottky and Frenkel pairs, nearly all in halides, and a like calculation of neutral oxygen vacancies was 0.8 eV off."}}, "run_times": {"this_property": ["Our DFT code, r²SCAN single point (49 atoms, 2×2×2 k-mesh): 42 s on 4 vCPUs (AMD EPYC).", "Our DFT code, r²SCAN single point (49 atoms, 3×3×3 k-mesh): 23 s on 16 vCPUs (AMD EPYC).", "Our DFT code, r²SCAN single point with band energies, 4 runs (49 atoms): from 41 s (3×3×3 k-mesh, bands at 4 k-points) to 87 s (2×2×2 k-mesh, bands at 30 k-points) on 16 vCPUs, summing to 4.3 min.", "Our DFT code, HSE06 single point with band energies (49 atoms, 4 k-points, bands at 1 k-point): 15 min on 32 vCPUs (Intel Xeon).", "Our DFT code, r²SCAN DFPT Γ-point phonons, permittivity and Born charges with their ground state (49 atoms, 3×3×3 k-mesh, further k-points of its own for the field's response): 40 min on 16 vCPUs (Intel Xeon).", "Our DFT code, r²SCAN DFPT Γ-point phonons with their ground state (49 atoms, 4×4×4 k-mesh): 44 min on 16 vCPUs (Intel Xeon).", "pydefect, finite-size charge corrections, 7 runs: 2 to 3 s each on 4 vCPUs, summing to 16 s.", "Its runs, timed or not, include those on the perfect crystal, and any on an element, but not those behind its hull of competing phases."]}}